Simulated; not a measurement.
{"formula": "RhPd3Cu2", "space_group": "P4/mmm", "property": "plasma frequency and Fermi velocity", "method": {"name": "r²SCAN", "program": "The DFT code and BoltzTraP2 26.3.1", "known_error": "In our tests on 28 metals, its plasma frequencies missed the measured ones by 13% in the median and were mostly too high, most of all in the magnets Fe and FeSn, at 1.7 and 2.6 times the measured."}, "notes": ["BoltzTraP2 interpolated the bands from 1530 irreducible k-points. The sums over the Fermi surface are at 300 K, without spin–orbit coupling. The plasma frequency is Drude's, unscreened. All electrons are taken to have one mean free path λ, which isn't calculated. Correlations that make electrons heavier are left out.", "These are the figures of the magnetic order that is given, and can change much with that order.", "The remaining notes are on the crystal's structure and ground state.", "r²SCAN can give a metal moments that are too large, or that the real one lacks, and can choose the wrong order."], "caution": "The crystal's structure or ground state is in some doubt; see the notes after the results.", "values": {"plasma_frequency_eV": 5.95, "rms_fermi_velocity_1e5_m_per_s": 5.78, "resistivity_times_mean_free_path_1e-16_ohm_m2": 9.29, "lowest_plasma_frequency_eV": 5.38, "highest_plasma_frequency_eV": 6.22, "resistivity_times_mean_free_path_along_best_axis_1e-16_ohm_m2": 8.0, "resistivity_times_mean_free_path_along_worst_axis_1e-16_ohm_m2": 13.7, "spin_polarisation_of_current_percent": 26}, "structure": {"cell": {"a": 2.75, "c": 10.85}, "sites": [["Rh", "1a", 0, 0, 0], ["Pd", "1d", 0.5, 0.5, 0.5], ["Pd", "2h", 0.5, 0.5, 0.1774], ["Cu", "2g", 0, 0, 0.3394]], "relaxed_in": "r²SCAN", "starting_structure": "a calculated one from the Alexandria database"}, "ground_state": {"method": "r²SCAN", "program": "dft", "energy_above_hull_meV_per_atom": 44, "magnetic_order": "ferromagnetic"}, "notes_on_the_results": {"notes": ["The plasma frequency is 6.22 eV in the ab plane and 5.38 along c, with a root mean square of 5.95.", "The resistivity times λ is 8.00 × 10⁻¹⁶ Ω m² in the ab plane and 13.7 along c, with a harmonic mean of 9.29.", "The mean plasma frequency is 4.72 eV for the majority spin and 3.63 eV for the minority spin, which add in squares. In these sums the two spins have 0.18 and 0.37 states per eV and atom, with root-mean-square velocities of 7.99 and 4.30 × 10⁵ m/s. With one relaxation time, the current's spin polarisation is 26%, in favour of the majority spin.", "The remaining notes are on the crystal's structure and ground state.", "The ground state leaves out spin–orbit coupling, which is strong on Rh, and can change or remove the moments, and with them the order and any gap."]}, "run_times": {"this_property": ["r²SCAN single point with band energies, 10 runs (6 atoms, 1,296 k-points, spin-polarised): from 9 s to 47 s (both of those: bands at 320 k-points) on 16 vCPUs, summing to 3.8 min.", "BoltzTraP2, band interpolation and Boltzmann transport, 4 runs (6 atoms, 22 bands): from 30 s (98 irreducible k-points) to 48 s (1,530 irreducible k-points) on 4 vCPUs (AMD EPYC), summing to 2.4 min.", "Together these used 71 vCPU-minutes."]}}